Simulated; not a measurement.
{"formula": "MgGa6Al2", "space_group": "C2/c", "property": "electric field gradients and quadrupole couplings", "method": {"name": "r²SCAN", "program": "dft", "known_error": "In our tests on 74 crystals, 83 quadrupole couplings of various elements lay typically 10% from the measured ones, and within 25% four times in five, though small ones can be far off."}, "notes": ["The gradients are for atoms at rest. Vzz is the tensor's principal value of largest size. A coupling is the size of eQVzz/h, for the isotope's tabulated quadrupole moment Q (Stone, IAEA, INDC(NDS)-0833, 2021). A site's number counts its element's sites in the structure's order."], "caution": "Some of these results are doubtful; see the notes after them.", "values": {"sites": {"Mg": {"Vzz_1e21_V_per_m2": -0.5, "asymmetry": 0.74, "isotope": "25Mg", "quadrupole_coupling_size_MHz": 2.42, "highest_NQR_line_MHz": 0.667}, "Ga1": {"Vzz_1e21_V_per_m2": -4.51, "asymmetry": 0.9, "isotope": "69Ga", "quadrupole_coupling_size_MHz": 18.7, "highest_NQR_line_MHz": 10.5}, "Ga2": {"Vzz_1e21_V_per_m2": -5.41, "asymmetry": 0.37, "isotope": "69Ga", "quadrupole_coupling_size_MHz": 22.4, "highest_NQR_line_MHz": 11.4}, "Ga3": {"Vzz_1e21_V_per_m2": -3.21, "asymmetry": 0.42, "isotope": "69Ga", "quadrupole_coupling_size_MHz": 13.3, "highest_NQR_line_MHz": 6.82}, "Al": {"Vzz_1e21_V_per_m2": -2.21, "asymmetry": 0.43, "Vzz_axis": "at 15° to its shortest bond (to Ga)", "isotope": "27Al", "quadrupole_coupling_size_MHz": 7.84, "highest_NQR_line_MHz": 2.27}}}, "structure": {"cell": {"a": 11.17, "b": 11.769, "c": 5.562, "beta": 116.19}, "sites": [["Mg", "4e", 0, 0.1497, 0.25], ["Ga", "8f", 0.0166, 0.3826, 0.5314], ["Ga", "8f", 0.1234, 0.0997, 0.8623], ["Ga", "8f", 0.2586, 0.2304, 0.2683], ["Al", "8f", 0.2071, 0.4485, 0.359]], "relaxed_in": "r²SCAN", "starting_structure": "a calculated one from the Alexandria database"}, "ground_state": {"method": "r²SCAN", "program": "dft", "energy_above_hull_meV_per_atom": 90, "magnetic_order": "none"}, "notes_on_the_results": {"notes": ["By Löwdin's projections, Al's p orbital along the axis of Vzz holds 0.74 electrons, and the two across it 0.60 each on average. These counts move charge from anions to cations, so they compare only between sites with like neighbours, and to about 0.03 electron. In our tests an imbalance of under 0.2 electron followed the gradient poorly.", "At Mg, Ga1, Ga2 and Ga3, a coarser mesh of k-points may change the gradient by up to a quarter, or by 0.04 × 10²¹ V/m² where it is small.", "Where the asymmetry is near 1, Vzz's sign and axis say little."]}, "run_times": {"this_property": ["r²SCAN single point with electric field gradients, 2 runs (18 atoms): 28 s (288 k-points) and 46 s (660 k-points) on 16 vCPUs (Intel Xeon).", "r²SCAN single point (18 atoms, 288 k-points): 17 s on 16 vCPUs (AMD EPYC).", "Together these used 24 vCPU-minutes."]}}